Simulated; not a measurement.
{"formula": "Ag4ClF3", "space_group": "Pmmn", "property": "orbital make-up of the electronic states", "method": {"name": "r²SCAN, with Löwdin's projections of the states", "program": "our DFT code", "known_error": "In our tests on 61 crystals, our DFT code and VASP agreed within 0.05 eV on a centre and 1 point on a share nine times in ten, but another choice of orbitals often changes a share by 10 to 60% of itself, and typically moves a centre by 0.1 eV, or by 0.3 for an early metal's d and 0.7 for a metal's p."}, "notes": ["Our DFT code projects the states on free atoms' orbitals, made orthogonal by Löwdin's method, and our own script averages over energy, so counts and shares are approximate.", "A shell's centre is the mean energy of the middle 80% of its filled states, over all its element's atoms, and its marks are the means around their 10% and 90% points. Its count includes its share of the bonds, so a formally empty shell has one too.", "What a shell has below the lowest energy that is counted, as in the 2s bands of N, O and F, is left out, so its count can be short.", "Energies are from the valence-band top, and states are counted down to −12 eV. A shell may have gaps between its marks, so its centre is a mean and needn't be a level. Weight in a distant band can pull a mark far out, and the centre too.", "The shares of the highest filled and the lowest empty state are means over any states that are degenerate with them. Those within 0.3 eV can differ, since a flatter band nearby can outweigh that state.", "The remaining notes are on the crystal's structure and ground state.", "r²SCAN puts Cu's and Ag's filled d levels too high, so such a compound's gap is typically 1 to 2 eV too narrow, and can close."], "caution": "Some of these results are doubtful; see the notes after them.", "values": {"filled_shells": {"Ag 4d": {"electrons_per_atom": 9.9, "centre_eV": -1.98, "lower_mark_eV": -3.9, "upper_mark_eV": -1.0}, "Cl 3p": {"electrons_per_atom": 5.5, "centre_eV": -4.7, "lower_mark_eV": -6.0, "upper_mark_eV": -1.0}, "F 2p": {"electrons_per_atom": 5.7, "centre_eV": -3.93, "lower_mark_eV": -5.1, "upper_mark_eV": -1.2}}, "shares_within_0.3_eV_of_the_valence_band_top_percent": {"Ag 4d": 63, "F 2p": 18, "Cl 3p": 17, "the rest": 2}, "shares_within_0.3_eV_of_the_conduction_band_bottom_percent": {"Ag 4d": 5, "F 2p": 2, "Cl 3p": 2, "the rest": 91}, "shares_of_the_highest_filled_state_percent": {"Ag 4d": 59, "Cl 3p": 25, "F 2p": 14, "the rest": 2}, "shares_of_the_lowest_empty_state_percent": {"Ag 4d": 6, "the rest": 94}}, "structure": {"origin_choice": 2, "cell": {"a": 5.092, "b": 9.93, "c": 5.118}, "sites": [["Ag", "2a", 0.25, 0.25, 0.1848], ["Ag", "2b", 0.25, 0.75, 0.2943], ["Ag", "4e", 0.25, 0.5178, 0.7367], ["Cl", "2a", 0.25, 0.25, 0.6859], ["F", "2b", 0.25, 0.75, 0.806], ["F", "4e", 0.25, -0.0002, 0.236]], "relaxed_in": "r²SCAN", "starting_structure": "a calculated one from the Alexandria database"}, "ground_state": {"method": "r²SCAN", "program": "our DFT code", "energy_above_hull_meV_per_atom": 17, "magnetic_order": "none"}, "notes_on_the_results": {"notes": ["The rest of the states lies in shells that aren't named, such as most elements' outer s, or in no orbital, as between the atoms. At the conduction-band bottom it is so large that the named shells are a poor description. Most metals' empty p shells aren't projected on, so their neighbours' counts and shares take in part of that weight."]}, "run_times": {"this_property": ["Our DFT code, r²SCAN single point with density of states (16 atoms, 108 k-points, 726-point k-mesh for the density of states): 34 s on 16 vCPUs (Intel Xeon)."]}}